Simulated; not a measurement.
{"formula": "BiV5O10", "space_group": "P1", "property": "relaxed structure and formation energy", "method": {"name": "r²SCAN+U (U = 1 eV on V)", "program": "our DFT code", "known_error": "On oxides and halides with a U in our tests, it missed measured formation enthalpies by 0.03 eV per atom and volumes by 1% on average. Its competing phases and elements may have used one too. Put on one zero, their energies agreed within 0.13 meV per atom in nine of ten, but about one magnetic run in fifty ended in another state."}, "notes": ["A learned potential took the relaxation's first steps, and DFT finished it. No distortion of lower symmetry was looked for, except any that an order of spins or orbitals brings, so the crystal may be unstable against one.", "The values with spin–orbit coupling rest on a further run, with no atom moved and the spins started along c. All the others leave it out. In our tests on six compounds, our DFT code and VASP differed by 0.01 eV per atom on average in the coupling's effect on the formation energy.", "The hull is built from a list of measured and predicted phases of these elements, in the same method. Most of those were relaxed by a learned potential and then loosely by DFT, which in a few left the potential's cell as it was.", "The energies of the metals with a U, and of O₂, F₂ and Cl₂, each have a shift that is fitted to measured formation enthalpies.", "A label such as Bi1 counts that element's sites, in the structure's order.", "The formation energy is relative to rhombohedral Bi, V's fitted energy and O₂'s fitted energy.", "In our tests on oxides, the gap in r²SCAN with a U missed measured ones by 0.5 eV on average, and was about as often too wide as too narrow.", "r²SCAN+U can choose the wrong magnetic order, or give one to a crystal that really has none."], "caution": "Some of these results are doubtful; see the notes after them.", "values": {"formation_energy_eV_per_atom": -2.34, "energy_above_hull_meV_per_atom": 9, "band_gap_eV": 0.13, "density_g_per_cm3": 5.67, "volume_Å3_per_atom": 11.42, "magnetic_order": "ferromagnetic", "kind_of_order_is_decided_in_this_method": true, "net_moment_μB_per_formula_unit": 7.0, "formation_energy_with_spin_orbit_eV_per_atom": -2.324, "band_gap_with_spin_orbit_eV": 0.16, "dimensions_of_bonding": 3, "is_polar": true, "nearest_neighbours_Å": {"V–O": 1.76, "Bi–O": 2.32}, "neighbours": {"Bi1 and Bi4": "4 O at 2.32 to 2.57 Å and 1 Bi at 3.13 to 3.14 Å [BiO₄ square, uneven bonds]", "Bi2 and Bi3": "4 O at 2.36 to 2.52 Å and 2 Bi at 3.13 to 3.34 Å [BiO₄ square]", "V1, V2, V3, V8, V9, V10, V11, V12, V15, V16, V17 and V18": "6 O at 1.76 to 2.08 Å [VO₆ octahedron, uneven bonds, angles 78 to 101°]", "V4, V5, V6, V7, V13, V14, V19 and V20": "6 O at 1.86 to 2.07 Å [VO₆ octahedron, angles 79 to 102°]", "O1, O5, O7, O8, O11, O13, O14, O21, O22, O24, O25, O27, O28, O30, O32, O39 and O40": "3 V at 1.79 to 2.02 Å", "O2, O4, O6, O9, O10, O17 and O18": "3 V at 1.98 to 2.08 Å and 1 Bi at 2.32 to 2.43 Å", "O3, O16, O19, O29, O35, O37 and O38": "3 V (1 at 1.76 to 1.78 and 2 at 2.00 to 2.03 Å)", "O12, O15, O20, O23, O26, O31, O34 and O36": "3 V at 1.98 to 2.07 Å and 1 Bi at 2.42 to 2.53 Å", "O33": "3 V (1 at 1.98, 1 at 2.00 and 1 at 2.01 Å) and 1 Bi at 2.57 Å"}, "shortest_distances_of_other_pairs_Å": {"V–V": 2.93, "Bi–V": 3.68}, "lowest_mixture_of_other_formulas": [{"formula": "V3O5", "space_group": "P-1", "share_of_atoms": 0.758, "formation_energy_eV_per_atom": -2.519, "structure_is_from": "the Materials Project"}, {"formula": "Bi6V3O16", "space_group": "Pnma", "share_of_atoms": 0.237, "formation_energy_eV_per_atom": -1.861, "structure_is_from": "the Materials Project"}, {"formula": "Bi", "share_of_atoms": 0.006}], "energy_above_that_mixture_meV_per_atom": 9}, "structure": {"cell": {"a": 9.852, "b": 9.835, "c": 10.271, "alpha": 118.68, "beta": 118.71, "gamma": 89.98}, "sites": [["Bi", "1a", 0, 0, 0], ["Bi", "1a", 0.1965, 0.202, 0.4147], ["Bi", "1a", 0.4178, 0.4291, 0.8575], ["Bi", "1a", 0.6216, 0.6424, 0.2739], ["V", "1a", 0.0409, 0.5759, 0.4357], ["V", "1a", 0.0493, 0.2483, 0.8344], ["V", "1a", 0.1652, 0.9928, 0.6426], ["V", "1a", 0.1813, 0.6639, 0.0384], ["V", "1a", 0.2412, 0.7699, 0.8326], ["V", "1a", 0.2537, 0.4449, 0.232], ["V", "1a", 0.3668, 0.1885, 0.0388], ["V", "1a", 0.3793, 0.8594, 0.4389], ["V", "1a", 0.4364, 0.9745, 0.2319], ["V", "1a", 0.4555, 0.6438, 0.6358], ["V", "1a", 0.5726, 0.3908, 0.4435], ["V", "1a", 0.5768, 0.0587, 0.8342], ["V", "1a", 0.6379, 0.1684, 0.6356], ["V", "1a", 0.6557, 0.8481, 0.0386], ["V", "1a", 0.7673, 0.5848, 0.8325], ["V", "1a", 0.7794, 0.2563, 0.2303], ["V", "1a", 0.8414, 0.3777, 0.0407], ["V", "1a", 0.8538, 0.051, 0.4417], ["V", "1a", 0.9648, 0.7868, 0.234], ["V", "1a", 0.9801, 0.4646, 0.6348], ["O", "1a", 0.0172, 0.6552, 0.6324], ["O", "1a", 0.0126, 0.3648, 0.4277], ["O", "1a", 0.0493, 0.7577, 0.4371], ["O", "1a", 0.0563, 0.0245, 0.4328], ["O", "1a", 0.0628, 0.45, 0.2346], ["O", "1a", 0.157, 0.2035, 0.0281], ["O", "1a", 0.1552, 0.7814, 0.2364], ["O", "1a", 0.1763, 0.4679, 0.0334], ["O", "1a", 0.2046, 0.8693, 0.0367], ["O", "1a", 0.2179, 0.5687, 0.8405], ["O", "1a", 0.2509, 0.9623, 0.8332], ["O", "1a", 0.2585, 0.2249, 0.8376], ["O", "1a", 0.2709, 0.6458, 0.6289], ["O", "1a", 0.3467, 0.9851, 0.6333], ["O", "1a", 0.3635, 0.4107, 0.4318], ["O", "1a", 0.3725, 0.6784, 0.4376], ["O", "1a", 0.3999, 0.06, 0.4285], ["O", "1a", 0.4231, 0.7741, 0.2456], ["O", "1a", 0.4497, 0.1598, 0.2435], ["O", "1a", 0.4618, 0.4232, 0.2403], ["O", "1a", 0.4644, 0.8503, 0.0386], ["O", "1a", 0.5582, 0.1824, 0.0387], ["O", "1a", 0.5622, 0.6138, 0.8388], ["O", "1a", 0.5693, 0.8763, 0.8344], ["O", "1a", 0.6017, 0.9767, 0.6368], ["O", "1a", 0.6071, 0.2664, 0.843], ["O", "1a", 0.6407, 0.3625, 0.6355], ["O", "1a", 0.649, 0.6149, 0.6366], ["O", "1a", 0.6698, 0.0537, 0.4337], ["O", "1a", 0.7476, 0.3782, 0.4306], ["O", "1a", 0.7658, 0.8161, 0.2442], ["O", "1a", 0.7773, 0.0796, 0.2402], ["O", "1a", 0.8089, 0.4641, 0.2401], ["O", "1a", 0.8112, 0.167, 0.0319], ["O", "1a", 0.8421, 0.555, 0.0329], ["O", "1a", 0.8556, 0.8183, 0.0341], ["O", "1a", 0.871, 0.2545, 0.8386], ["O", "1a", 0.9478, 0.5787, 0.8364], ["O", "1a", 0.9772, 0.2728, 0.6379], ["O", "1a", 0.9719, 0.0185, 0.6331]], "relaxed_in": "r²SCAN+U (U = 1 eV on V)", "before_relaxation": {"source": "a calculated one from the Materials Project", "space_group": "P1", "cell": {"a": 10.036, "b": 10.042, "c": 10.396, "alpha": 118.64, "beta": 118.67, "gamma": 90.03}, "sites": [["Bi", "1a", 0, 0, 0], ["Bi", "1a", 0.1968, 0.2068, 0.4123], ["Bi", "1a", 0.4174, 0.4295, 0.8547], ["Bi", "1a", 0.6226, 0.6403, 0.2689], ["V", "1a", 0.0406, 0.5716, 0.4364], ["V", "1a", 0.0534, 0.25, 0.836], ["V", "1a", 0.1661, 0.9888, 0.6381], ["V", "1a", 0.1804, 0.6654, 0.0368], ["V", "1a", 0.2433, 0.7685, 0.8318], ["V", "1a", 0.2552, 0.4459, 0.2301], ["V", "1a", 0.3644, 0.1858, 0.0321], ["V", "1a", 0.3805, 0.8599, 0.436], ["V", "1a", 0.4404, 0.9713, 0.2306], ["V", "1a", 0.4575, 0.6455, 0.6331], ["V", "1a", 0.5674, 0.3851, 0.4317], ["V", "1a", 0.5774, 0.0607, 0.8294], ["V", "1a", 0.6426, 0.1705, 0.6333], ["V", "1a", 0.6618, 0.8491, 0.0363], ["V", "1a", 0.7662, 0.5836, 0.8269], ["V", "1a", 0.7775, 0.2546, 0.2269], ["V", "1a", 0.8422, 0.3789, 0.0378], ["V", "1a", 0.8584, 0.0519, 0.4417], ["V", "1a", 0.9667, 0.7882, 0.2385], ["V", "1a", 0.9792, 0.4608, 0.63], ["O", "1a", 0.011, 0.6508, 0.6188], ["O", "1a", 0.0139, 0.3593, 0.4229], ["O", "1a", 0.0541, 0.7672, 0.4443], ["O", "1a", 0.0595, 0.0308, 0.4392], ["O", "1a", 0.0632, 0.4577, 0.2387], ["O", "1a", 0.1549, 0.2018, 0.0234], ["O", "1a", 0.1596, 0.7823, 0.2389], ["O", "1a", 0.171, 0.4669, 0.0283], ["O", "1a", 0.2063, 0.8714, 0.0379], ["O", "1a", 0.2184, 0.569, 0.8371], ["O", "1a", 0.2465, 0.9553, 0.8208], ["O", "1a", 0.2602, 0.2266, 0.8338], ["O", "1a", 0.2734, 0.648, 0.627], ["O", "1a", 0.355, 0.9901, 0.6343], ["O", "1a", 0.3619, 0.4107, 0.431], ["O", "1a", 0.3757, 0.6799, 0.4379], ["O", "1a", 0.4011, 0.0571, 0.4185], ["O", "1a", 0.424, 0.7708, 0.2421], ["O", "1a", 0.4455, 0.1647, 0.2369], ["O", "1a", 0.4614, 0.4268, 0.238], ["O", "1a", 0.4715, 0.8615, 0.0477], ["O", "1a", 0.56, 0.1812, 0.0346], ["O", "1a", 0.5637, 0.6135, 0.835], ["O", "1a", 0.571, 0.8772, 0.8296], ["O", "1a", 0.6038, 0.9781, 0.6331], ["O", "1a", 0.6084, 0.269, 0.8428], ["O", "1a", 0.6441, 0.3626, 0.6297], ["O", "1a", 0.6453, 0.6134, 0.6298], ["O", "1a", 0.6703, 0.0531, 0.4267], ["O", "1a", 0.7465, 0.3761, 0.4243], ["O", "1a", 0.7662, 0.8173, 0.2433], ["O", "1a", 0.7824, 0.0803, 0.2394], ["O", "1a", 0.8086, 0.4641, 0.2379], ["O", "1a", 0.8136, 0.1705, 0.0305], ["O", "1a", 0.8417, 0.5533, 0.0273], ["O", "1a", 0.8584, 0.8174, 0.0302], ["O", "1a", 0.8711, 0.2583, 0.8411], ["O", "1a", 0.9463, 0.5812, 0.8314], ["O", "1a", 0.9723, 0.273, 0.637], ["O", "1a", 0.9741, 0.0262, 0.6389]]}}, "notes_on_the_results": {"notes": ["Through its 4 O, each Bi shares corners with 12 V. Through its 6 O, each V shares edges with 4 V, and corners with 2 to 3 Bi and 4 V (V–O–V 127 to 134°).", "Another structure of this formula, one from the Materials Project in space group I4/m, lies 2 meV per atom above the crystal, which counts as a tie, and has nearly the same volume.", "Occupations of the d shells' natural orbitals, out of 1 for each spin, with U = 1 eV on V: V1, majority 0.96, 0.37, 0.31, 0.28, 0.25 and minority 0.30, 0.27, 0.17, 0.15, 0.10; V2, majority 0.97, 0.37, 0.32, 0.30, 0.25 and minority 0.29, 0.27, 0.16, 0.15, 0.09; V3, majority 0.98, 0.37, 0.31, 0.28, 0.26 and minority 0.30, 0.26, 0.16, 0.14, 0.09; V4, majority 0.96, 0.88, 0.31, 0.24, 0.16 and minority 0.24, 0.21, 0.11, 0.08, 0.07. Other sites are left out.", "The electrons with a U may settle in several states, and this is the lowest that a search found in this cell.", "Whether the band gap is direct is left open, since the calculated cell is nearly 5 copies of a smaller one, whose bands it folds together.", "Spin–orbit coupling changes the gap by at most a third, and on average narrows the direct gaps by under a third of the least one, so the bands are taken not to be inverted by it. Its band edges weren't searched for again with spin–orbit coupling, so its gap with that may be too wide."]}, "run_times": {"relaxation_and_ground_state": ["The learned potential PET-OMat, first guess at the structure, which DFT may not use (64 atoms): 16 s on 4 vCPUs (AMD EPYC).", "Our DFT code, r²SCAN+U single point, 35 runs (spin-polarised): from 26 s (64 atoms, 8 k-points, light settings) to 5.2 min (128 atoms, 18 k-points, light settings) on 16 vCPUs (AMD EPYC), summing to 2.0 h.", "Our DFT code, r²SCAN+U single point, 6 runs (64 atoms): from 3 s (3×3×3 k-mesh, light settings) to 11 s (4×4×4 k-mesh, spin-polarised) on one H100 GPU, summing to 40 s.", "Our DFT code, r²SCAN+U single point, 18 runs (64 atoms, spin-polarised, light settings): from 2.6 min (8 k-points) to 14 min (3×3×3 k-mesh) on 4 vCPUs, summing to 1.9 h.", "Our DFT code, r²SCAN+U search for the lowest filling of the orbitals (64 atoms, 8 k-points, spin-polarised, light settings): 24 s on one H100 GPU.", "Our DFT code, r²SCAN+U search for the lowest filling of the orbitals (64 atoms, 8 k-points, spin-polarised, light settings): 7.0 min on 4 vCPUs (AMD EPYC 9R45).", "Our DFT code, r²SCAN+U relaxation, 7 runs (64 atoms, spin-polarised): from 12 s (4×4×4 k-mesh, 2 steps) to 37 s (3×3×3 k-mesh, 20 steps) on one H100 GPU, summing to 2.1 min.", "Our DFT code, r²SCAN+U relaxation, 2 runs (128 atoms, 18 k-points, spin-polarised): 21 min (8 steps) and 31 min (12 steps) on 16 vCPUs (AMD EPYC).", "Our DFT code, r²SCAN+U relaxation (128 atoms, 18 k-points, spin-polarised, 13 steps): 19 min on 32 vCPUs (AMD EPYC).", "Our DFT code, r²SCAN+U single point with band energies (64 atoms, 4×4×4 k-mesh, bands at 155 k-points, spin-polarised): 22 s on one H100 GPU.", "Our DFT code, r²SCAN+U single point with band energies, 3 runs (64 atoms, spin-polarised): from 2.0 min (3×3×3 k-mesh, bands at 20 k-points) to 3.9 min (4×4×4 k-mesh, bands at 22 k-points) on 16 vCPUs (AMD EPYC), summing to 9.4 min.", "Our DFT code, r²SCAN+U+SOC single point with band energies (64 atoms, 3×3×3 k-mesh, bands at 20 k-points): 31 min on 32 vCPUs (AMD EPYC).", "Together these used 82 vCPU-hours and 3.5 min of an H100."]}}